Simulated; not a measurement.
{"formula": "CoPaUS4", "space_group": "P-1", "property": "electric field gradients and quadrupole couplings", "method": {"name": "r²SCAN", "program": "dft", "known_error": "In our tests on 74 crystals, none a known magnet or with a U, 83 quadrupole couplings lay typically 10% from the measured ones, but small ones can be far off, and in four salts with nearly degenerate d orbitals Fe's Mössbauer splittings were mostly 1.6 to 3 times too large."}, "notes": ["The gradients are for atoms at rest. Vzz is the tensor's principal value of largest size. A coupling is the size of eQVzz/h, for the isotope's tabulated quadrupole moment Q (Stone, IAEA, INDC(NDS)-0833, 2021). A site's number counts its element's sites in the structure's order.", "Spin–orbit coupling is left out, which can move the gradients at and beside Pa and U. In our tests it moved some heavy elements' by next to nothing, and Bi's in Bi₂Se₃ by over half.", "The gradients are those of the magnetic state, whose order, uneven filling of the orbitals or slight distortion can give a site a gradient or an asymmetry that the structure's symmetry forbids. Where it makes a site's atoms differ, the largest is given. An NQR line leaves out the hyperfine field of that order, which would split it.", "The remaining notes are on the crystal's structure and ground state.", "Few compounds of Pa have been made, so a missing competing phase is likelier than usual.", "A partly filled 5f shell has several states in r²SCAN, and a calculation can end in one that is up to 0.1 eV per atom above the lowest, with another gap and another ranking of the magnetic orders. An order of the 5f electrons can distort a crystal far more here than it really does: in our tests it strained a cubic one by 3.5%.", "The ground state's moments on protactinium and uranium are the spins alone, without the orbital moments that spin–orbit coupling brings. The real moments on protactinium and uranium, and their order, may be quite different, or they may vanish.", "r²SCAN puts the filled 5f levels of protactinium and uranium too high and the empty ones too low, so the real gap may be much wider than r²SCAN's.", "r²SCAN can choose the wrong magnetic order, or give one to a crystal that really has none.", "r²SCAN puts the magnetic metals Cr, Fe and Co too low in energy beside many of their compounds, so this crystal's energy above the hull may be too high."], "caution": "Some of these results are doubtful; see the notes after them.", "values": {"sites": {"Co": {"Vzz_1e21_V_per_m2": -2.84, "asymmetry": 0.81, "Vzz_axis": "at 14° to its shortest bond (to S)", "isotope": "59Co", "quadrupole_coupling_size_MHz": 28.8, "highest_NQR_line_MHz": 5.74}, "Pa": {"Vzz_1e21_V_per_m2": null}, "U": {"Vzz_1e21_V_per_m2": null}, "S1": {"Vzz_1e21_V_per_m2": -0.87, "asymmetry": 0.81, "isotope": "33S", "quadrupole_coupling_size_MHz": 1.46, "highest_NQR_line_MHz": 0.804}, "S2": {"Vzz_1e21_V_per_m2": 3.07, "asymmetry": 0.58, "isotope": "33S", "quadrupole_coupling_size_MHz": 5.15, "highest_NQR_line_MHz": 2.72}, "S3": {"Vzz_1e21_V_per_m2": 2.94, "asymmetry": 0.59, "isotope": "33S", "quadrupole_coupling_size_MHz": 4.93, "highest_NQR_line_MHz": 2.61}, "S4": {"Vzz_1e21_V_per_m2": 2.18, "asymmetry": 0.6, "isotope": "33S", "quadrupole_coupling_size_MHz": 3.66, "highest_NQR_line_MHz": 1.93}}}, "structure": {"cell": {"a": 6.505, "b": 6.583, "c": 7.429, "alpha": 73.61, "beta": 89.79, "gamma": 78.53}, "sites": [["Co", "2i", 0.2475, 0.2586, 0.189], ["Pa", "2i", 0.3119, 0.7803, 0.0538], ["U", "2i", 0.3055, 0.7748, 0.559], ["S", "2i", 0.0218, 0.0277, 0.2333], ["S", "2i", 0.2732, 0.4699, 0.3743], ["S", "2i", 0.2775, 0.4602, 0.89], ["S", "2i", 0.4709, 0.0245, 0.7448]], "relaxed_in": "r²SCAN", "starting_structure": "a calculated one from the Alexandria database"}, "ground_state": {"method": "r²SCAN", "program": "dft", "energy_above_hull_meV_per_atom": 88, "magnetic_order": "antiferromagnetic"}, "notes_on_the_results": {"notes": ["In 10²¹ V/m², Vzz comes out as −31.1 (asymmetry 0.53) at Pa and −17.6 (asymmetry 0.67) at U. That isn't given as a value, since the f shell may be partly filled, and this calculation can't be relied on for which of its orbitals are filled.", "By Löwdin's projections, Co's d orbitals hold 7.75 electrons, and dxy + dx²−y² − (dxz + dyz)/2 − dz² is −0.07, with z along the axis of Vzz. These counts move charge from anions to cations, so they compare only between sites with like neighbours, and to about 0.03 electron. A positive imbalance makes Vzz more positive, but uneven p orbitals, which aren't counted, often outweigh it.", "Where the asymmetry is near 1, Vzz's sign and axis say little.", "The remaining notes are on the crystal's structure and ground state.", "The crystal's relaxation began in space group P2_1/m with 14 atoms in the primitive cell, and didn't keep that symmetry.", "The ground state's band edges weren't searched for again with spin–orbit coupling, so its gap with that may be too wide."]}, "run_times": {"this_property": ["r²SCAN single point with electric field gradients (28 atoms, 168 k-points, spin-polarised): 16 min on 16 vCPUs (Intel Xeon).", "r²SCAN single point (28 atoms, 168 k-points, spin-polarised): 12 min on 16 vCPUs (Intel Xeon).", "Together these used 7.4 vCPU-hours."]}}